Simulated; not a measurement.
{"formula": "Rb2AcPuTe4", "space_group": "P2/m", "property": "effective masses", "method": {"name": "r²SCAN+rVV10 without spin–orbit coupling or phonons, as the bare bands' conductivity masses, averaged over each edge's carriers at 300 K", "program": "The DFT code and BoltzTraP2 26.3.1"}, "notes": ["A carrier's mass is the harmonic mean over directions.", "The distance to the next band is the least at one k-point, among the states within 0.1 eV of the edge.", "The moments are held in their order, which a real crystal may have lost at 300 K. Another order, even of nearly the same energy, can halve or double a heavy mass.", "Values are capped at 50 mₑ. A heavier mass is only rough, and the interpolation's noise can make it far too light.", "In reality an actinide's 5f bands are much changed by spin–orbit coupling and by correlation, which are left out, so the figures for any edge that is made of them are only a rough guide.", "The remaining notes are on the crystal's structure and ground state.", "A partly filled 5f shell has several states in r²SCAN, and a calculation can end in one that is up to 0.1 eV per atom above the lowest, with another gap and another ranking of the magnetic orders.", "Spin–orbit coupling, which is left out, splits the 5f bands of plutonium, and may change the band gap markedly.", "With moments on an open 5f shell, the gap in r²SCAN+rVV10 was typically one to two thirds of HSE06's in our tests, both without spin–orbit coupling, which may narrow them.", "r²SCAN+rVV10 can choose the wrong magnetic order, or give one to a crystal that really has none."], "caution": "Some of these results are doubtful; see the notes after them.", "structure": {"cell": {"a": 8.169, "b": 4.759, "c": 8.845, "beta": 108.15}, "sites": [["Rb", "1a", 0, 0, 0], ["Rb", "1e", 0.5, 0.5, 0], ["Ac", "1f", 0, 0.5, 0.5], ["Pu", "1g", 0.5, 0, 0.5], ["Te", "2m", 0.2501, 0, 0.714], ["Te", "2n", 0.2771, 0.5, 0.2939]], "relaxed_in": "r²SCAN+rVV10", "starting_structure": "a calculated one from the Alexandria database"}, "values": {"electron_mass_mₑ": 37, "electron_masses_by_direction_mₑ": {"at 2° from [101]": 18, "along b": "over 50", "at 3° from [10−1]": "over 50"}, "electron_density_of_states_mass_mₑ": 16, "effective_density_of_conduction_states_at_300_K_per_cm3": 1.5e+21, "distance_to_the_next_conduction_band_of_its_spin_eV": 0.01, "hole_mass_mₑ": 4.2, "hole_masses_by_direction_mₑ": {"along b": 1.9, "at 5° from a": 7.1, "at 5° from the normal to the ab plane": 19}, "hole_density_of_states_mass_mₑ": 3.1, "effective_density_of_valence_states_at_300_K_per_cm3": 1.4e+20, "distance_to_the_next_valence_band_of_its_spin_eV": 0.0}, "ground_state": {"method": "r²SCAN+rVV10", "program": "dft", "energy_above_hull_meV_per_atom": 7, "magnetic_order": "antiferromagnetic"}, "notes_on_the_results": {"notes": ["Electrons: 18.3 mₑ at 2° from [101], 56 along b and 100 at 3° from [10−1], with a harmonic mean of 36.6. Their density-of-states mass, with all bands and valleys, is 15.5 mₑ. At the edge's own wavevector, the next band of its spin lies 0.08 eV higher. Among the states within 0.1 eV of the edge, that vertical distance falls to about 0.01 eV.", "The gap of these bands, 0.94 eV, is well under HSE06's, 2.20, so their edges may be other states than the real ones, or have other shapes.", "The magnetic cell is twice as large as the crystal's primitive cell. That folds the bands, so the next band can be the same one, brought from another wavevector.", "The remaining notes are on the crystal's structure and ground state.", "The ground state's moments on plutonium are the spins alone, without the orbital moments that spin–orbit coupling brings. The real moments on plutonium, and their order, may be quite different, or they may vanish."], "on_the_method": {"known_error": "We have no test on magnets or on bands as narrow as its electrons' and holes', whose masses depend strongly on the functional, and whose real carriers often hop as small polarons."}}, "run_times": {"this_property": ["r²SCAN+rVV10 single point with band energies, 5 runs (16 atoms, 64 k-points, spin-polarised): from 2.9 min (bands at 33 k-points) to 8.6 min (bands at 320 k-points) on 16 vCPUs (Intel Xeon), summing to 27 min.", "BoltzTraP2, band interpolation and Boltzmann transport (16 atoms, 12 bands, 290 irreducible k-points): 3 s on 4 vCPUs (AMD EPYC).", "Together these used 7.2 vCPU-hours."]}}